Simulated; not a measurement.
{"formula": "Cs2Rb3KH6", "space_group": "C2/m", "property": "Bader charges", "method": {"name": "r²SCAN+rVV10, with Bader's analysis of the density", "program": "our DFT code", "known_error": "In our tests on over 100 crystals, our DFT code's and VASP's mean charges of an element differed by 0.01 e in the median, and by about 0.3 e at most, in perchlorates, where our DFT code's match a calculation with all the electrons."}, "notes": ["A Bader charge is not an oxidation state: in a salt it's usually smaller, and in an alloy it also counts how the atoms share the space.", "Our own script averages the atoms' charges, and gives any maximum of the density on a bond between two like atoms of a non-metal or metalloid to those atoms.", "The remaining notes are on the crystal's structure and ground state.", "The gap in r²SCAN+rVV10 is typically 20 to 30% too narrow, by our tests."], "values": {"mean_charges_e": {"Cs": 0.75, "Rb": 0.77, "K": 0.8, "H": -0.77}, "mean_basin_volumes_Å3": {"Cs": 41.0, "Rb": 31.9, "K": 25.4, "H": 20.7}}, "structure": {"cell": {"a": 18.569, "b": 4.235, "c": 8.548, "beta": 103.29}, "sites": [["Cs", "4i", 0.3324, 0, 0.167], ["Rb", "2a", 0, 0, 0], ["Rb", "4i", 0.3351, 0, 0.6619], ["K", "2c", 0, 0, 0.5], ["H", "4i", 0.1609, 0, 0.0955], ["H", "4i", 0.1618, 0, 0.571], ["H", "4i", 0.4976, 0, 0.7368]], "relaxed_in": "r²SCAN+rVV10", "starting_structure": "a calculated one from the Alexandria database"}, "ground_state": {"method": "r²SCAN+rVV10", "program": "our DFT code", "energy_above_hull_meV_per_atom": 13, "magnetic_order": "none"}, "run_times": {"this_property": ["Our DFT code, r²SCAN+rVV10 single point with Bader charges (12 atoms, 135 k-points): 13 s on 16 vCPUs (Intel Xeon)."]}}